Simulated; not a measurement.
{"formula": "HfZrO4", "space_group": "P-1", "property": "lattice thermal conductivity", "of": {"temperature_K": 600}, "method": {"name": "the phonons' Boltzmann equation with three-phonon, four-phonon and isotope scattering, and wave-like tunnelling between branches, on forces from r²SCAN", "program": "The DFT code, phono3py 4.13 and FourPhonon 1.3, with our own scripts for the force constants", "known_error": "In our test of r²SCAN near 300 K on 44 crystals that are bonded in three dimensions, it lay typically 13% above single crystals' measured values and 50% above polycrystals', and one in ten was off by a factor of 2."}, "notes": ["The conductivity is the ordered model's. Scattering by disorder is left out, so the disordered alloy's may be several times lower, above all where it mixes unlike masses.", "The conductivity is a mean over directions, for the perfect lattice as it is at 0 K, whether or not that survives to this temperature.", "The force constants were fitted to the forces in 142 randomly displaced supercells, with Born charges found by perturbation theory with r²SCAN.", "The strongest bonds set the cubic forces' share, which says little of a loosely held atom.", "The carriers' medians are weighted by the heat that each mode carries, and that of the free path needn't be the product of the other two. These medians follow whichever modes still carry the heat, so more scattering can raise them.", "Branches are counted from the lowest at each wavevector.", "The phonons' mesh has 729 wavevectors, and a listed mode's share of the heat is that of all its equivalent wavevectors together. The modes nearest Γ also stand for the longer waves that the mesh misses, so their shares, and those of the lowest frequencies, depend on the mesh.", "Tunnelling between branches is in the conductivity, and is left out of the shares of the heat and of the medians. Tunnelling isn't calculated again for any figure in grains, with one isotope or without four-phonon scattering.", "The grains' walls are taken to scatter every phonon.", "Wavevectors q are in the reciprocal axes of the conventional cell.", "The values leave out spin–orbit coupling.", "The remaining notes are on the crystal's structure and ground state.", "The gap in r²SCAN is typically 20 to 30% too narrow, by our tests."], "structure": {"cell": {"a": 5.134, "b": 5.204, "c": 5.313, "alpha": 89.89, "beta": 80.57, "gamma": 89.85}, "sites": [["Hf", "2i", 0.223, 0.4588, 0.2084], ["Zr", "2i", 0.2246, 0.0427, 0.7095], ["O", "2i", 0.0505, 0.7553, 0.9783], ["O", "2i", 0.052, 0.7404, 0.4781], ["O", "2i", 0.429, 0.1673, 0.3436], ["O", "2i", 0.4319, 0.3343, 0.8448]], "relaxed_in": "r²SCAN", "starting_structure": "an ordered model of a disordered alloy, made by putting other elements into a structure from the Materials Project or the Crystallography Open Database and relaxing it with the learned potential PET-OMat"}, "values": {"conductivity_W_per_m_K": 5.0, "conductivity_by_axis_W_per_m_K": {"a": 4.9, "b": 5.5, "c": 4.5}, "principal_conductivities_W_per_m_K": [4.2, 5.3, 5.6], "isotopically_pure_conductivity_W_per_m_K": 5.0, "conductivity_in_100_nm_grains_W_per_m_K": 4.1, "lattice_thermal_diffusivity_mm2_per_s": 1.5, "isochoric_heat_capacity_MJ_per_m3_K": 3.28, "heat_carriers": {"median_free_path_nm": 14, "median_speed_km_per_s": 3.1, "median_lifetime_ps": 4.3, "percent_of_heat_capacity_that_carries_half_the_heat": 1.4}, "frequency_below_which_heat_is_carried_cm-1": {"50%": 83, "90%": 383}, "percent_of_heat_by_frequency_cm-1": {"0 to 100": 61, "100 to 200": 20, "200 to 300": 6, "300 to 400": 4, "400 to 500": 4, "500 to 600": 2, "over 600": 3}, "percent_of_heat_by_branch": {"1": 25, "2": 27, "3": 17, "4": 2, "5": 1, "6": 2, "7 to 36": 25}, "modes_that_carry_the_most_heat": [{"branch": 3, "at": "q = (0, 1/9, 0)", "equivalent_wavevectors": 2, "frequency_cm-1": 51, "speed_km_per_s": 7.0, "lifetime_ps": 14, "percent_of_heat": 2.4}, {"branch": 2, "at": "q = (0, 0, 1/9)", "equivalent_wavevectors": 2, "frequency_cm-1": 24, "speed_km_per_s": 3.6, "lifetime_ps": 42, "percent_of_heat": 1.8}, {"branch": 3, "at": "q = (1/9, 0, 0)", "equivalent_wavevectors": 2, "frequency_cm-1": 48, "speed_km_per_s": 6.4, "lifetime_ps": 11, "percent_of_heat": 1.6}, {"branch": 1, "at": "q = (1/9, 0, 0)", "equivalent_wavevectors": 2, "frequency_cm-1": 24, "speed_km_per_s": 3.2, "lifetime_ps": 41, "percent_of_heat": 1.5}, {"branch": 2, "at": "q = (0, 1/9, 0)", "equivalent_wavevectors": 2, "frequency_cm-1": 29, "speed_km_per_s": 4.0, "lifetime_ps": 23, "percent_of_heat": 1.3}, {"branch": 2, "at": "q = (1/9, 0, 0)", "equivalent_wavevectors": 2, "frequency_cm-1": 30, "speed_km_per_s": 4.0, "lifetime_ps": 21, "percent_of_heat": 1.2}, {"branch": 1, "at": "q = (1/9, 0, 1/9)", "equivalent_wavevectors": 2, "frequency_cm-1": 34, "speed_km_per_s": 3.6, "lifetime_ps": 27, "percent_of_heat": 1.2}, {"branch": 1, "at": "q = (0, 0, 1/9)", "equivalent_wavevectors": 2, "frequency_cm-1": 24, "speed_km_per_s": 3.4, "lifetime_ps": 29, "percent_of_heat": 1.1}], "heat_capacity_weighted_anharmonic_linewidth_percent_of_frequency": 3.4, "cubic_forces_at_classical_thermal_displacements_percent_of_harmonic": 17, "four_phonon_percent_of_heat_carrying_phonons_scattering": 6, "tunnelling_percent_of_conductivity": 13}, "ground_state": {"method": "r²SCAN", "program": "dft", "energy_above_hull_meV_per_atom": 0, "magnetic_order": "none"}, "notes_on_the_results": {"notes": ["The direction of the lowest principal value lies 31° from c.", "The conductivity would be 6% higher without four-phonon scattering, and unchanged in the relaxation-time approximation.", "Our own correction for the longest sound waves, which phono3py's mesh samples poorly, gives 10% of the conductivity.", "A separate calculation of its harmonic spectrum, by frozen waves, found no imaginary mode at its own wavevectors."]}, "run_times": {"this_property": ["Drawing of randomly displaced supercells: 2 s on 4 vCPUs (AMD EPYC).", "r²SCAN single point, 52 runs: from 8 s (60 atoms, 2×2×2 k-mesh) to 19 s (60 atoms, 12 k-points) on 16 vCPUs (AMD EPYC), summing to 10 min.", "r²SCAN single point, 94 runs: from 10 s (36 atoms, 6 k-points) to 31 s (60 atoms, 6 k-points) on 4 vCPUs (AMD EPYC), summing to 31 min.", "r²SCAN DFPT permittivity and Born charges with their ground state (12 atoms, 72 k-points, further k-points of its own for the field's response): 8 s on 16 vCPUs (AMD EPYC).", "phono3py and FourPhonon, phonon Boltzmann transport with three-phonon scattering and randomly sampled four-phonon processes, after a fit of force constants to given forces (12 atoms, 729 three-phonon q-points): 7.6 min on 16 vCPUs (Intel Xeon).", "Together these used 6.9 vCPU-hours."]}}